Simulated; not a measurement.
{"formula": "KSrAsO4·8H2O", "space_group": "I4_1md", "property": "Bader charges", "method": {"name": "r²SCAN, with Bader's analysis of the density", "program": "our DFT code", "known_error": "In our tests on over 100 crystals, our DFT code's and VASP's mean charges of an element differed by 0.01 e in the median, and by about 0.3 e at most, in perchlorates, where our DFT code's match a calculation with all the electrons."}, "notes": ["A Bader charge is not an oxidation state: in a salt it's usually smaller, and in an alloy it also counts how the atoms share the space.", "Our own script averages the atoms' charges, and gives any maximum of the density on a bond between two like atoms of a non-metal or metalloid to those atoms.", "The remaining notes are on the crystal's structure and ground state.", "The gap in r²SCAN is typically 20 to 30% too narrow, by our tests."], "structure": {"cell": {"a": 7.108, "c": 23.53}, "sites": [["K", "4a", 0, 0, -0.0002], ["Sr", "4a", 0, 0, 0.1596], ["H", "16c", 0.1095, 0.3543, 0.074], ["H", "16c", 0.1099, 0.1412, 0.3465], ["H", "16c", 0.1696, 0.2289, 0.6759], ["H", "16c", 0.1743, 0.2929, 0.7385], ["As", "4a", 0, 0, 0.5828], ["O", "8b", 0, 0.1981, 0.623], ["O", "8b", 0, 0.219, 0.3375], ["O", "8b", 0, 0.2831, 0.0872], ["O", "8b", 0, 0.3013, 0.7929], ["O", "16c", 0.2313, 0.2576, 0.4559]], "relaxed_in": "r²SCAN", "starting_structure": "a calculated one from the Materials Project"}, "values": {"mean_charges_e": {"K": 0.88, "Sr": 1.72, "H": 0.62, "As": 2.79, "O": -1.28}, "mean_basin_volumes_Å3": {"K": 19.2, "Sr": 17.1, "H": 1.8, "As": 8.3, "O": 18.0}}, "ground_state": {"method": "r²SCAN", "program": "our DFT code", "energy_above_hull_meV_per_atom": 0, "magnetic_order": "none"}, "notes_on_the_results": {"notes": ["The basins leave out 3% of the cell, where the density is under 0.001 electrons per bohr³."]}, "run_times": {"this_property": ["Our DFT code, r²SCAN single point with Bader charges (62 atoms, 64 k-points): 21 s on 16 vCPUs (AMD EPYC)."]}}